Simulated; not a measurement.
{"formula": "C6H22BiCl6N3O", "space_group": "P-1", "property": "electric field gradients and quadrupole couplings", "method": {"name": "r²SCAN+rVV10", "program": "dft", "known_error": "In our tests on 74 crystals, 83 quadrupole couplings of various elements lay typically 10% from the measured ones, and within 25% four times in five, though small ones can be far off."}, "notes": ["The gradients are for atoms at rest. Vzz is the tensor's principal value of largest size. A coupling is the size of eQVzz/h, for the isotope's tabulated quadrupole moment Q (Stone, IAEA, INDC(NDS)-0833, 2021, and for Bi arXiv:2503.19488). A site's number counts its element's sites in the structure's order. The gradients are calculated with harder PAW data than usual, which can change the gradients at elements other than Bi by about a tenth.", "Spin–orbit coupling is left out, which can move the gradients at and beside Bi. In our tests it moved some heavy elements' by next to nothing, and Bi's in Bi₂Se₃ by over half.", "Our tests had no ²H, and no ¹⁴N in a molecule. Where water or a CH₃, NH₃ or NH₄ group turns, a measured coupling is an average, and can be far smaller.", "The remaining notes are on the crystal's structure and ground state.", "In a crystal of molecules, the gap in r²SCAN+rVV10 was typically 35 to 45% narrower than by G₀W₀ in our tests.", "With spin–orbit coupling a gap in r²SCAN+rVV10 is usually too narrow, so it needn't be nearer the real one than the gap without."], "values": {"sites": {"N1": {"Vzz_1e21_V_per_m2": 1.43, "asymmetry": 0.4, "isotope": "14N", "quadrupole_coupling_size_MHz": 0.706, "highest_NQR_line_MHz": 0.601}, "N2": {"Vzz_1e21_V_per_m2": 1.63, "asymmetry": 0.39, "isotope": "14N", "quadrupole_coupling_size_MHz": 0.806, "highest_NQR_line_MHz": 0.684}, "N3": {"Vzz_1e21_V_per_m2": -2.25, "asymmetry": 0.78, "isotope": "14N", "quadrupole_coupling_size_MHz": 1.11, "highest_NQR_line_MHz": 1.05}, "H1": {"Vzz_1e21_V_per_m2": 3.86, "asymmetry": 0.13, "isotope": "2H", "quadrupole_coupling_size_MHz": 0.267, "highest_NQR_line_MHz": 0.209}, "H2": {"Vzz_1e21_V_per_m2": 3.9, "asymmetry": 0.13, "isotope": "2H", "quadrupole_coupling_size_MHz": 0.269, "highest_NQR_line_MHz": 0.211}, "H3": {"Vzz_1e21_V_per_m2": 2.64, "asymmetry": 0.02, "isotope": "2H", "quadrupole_coupling_size_MHz": 0.183, "highest_NQR_line_MHz": 0.138}, "H4": {"Vzz_1e21_V_per_m2": 3.06, "asymmetry": 0.03, "isotope": "2H", "quadrupole_coupling_size_MHz": 0.211, "highest_NQR_line_MHz": 0.16}, "H5": {"Vzz_1e21_V_per_m2": 2.5, "asymmetry": 0.05, "isotope": "2H", "quadrupole_coupling_size_MHz": 0.173, "highest_NQR_line_MHz": 0.132}, "H6": {"Vzz_1e21_V_per_m2": 2.55, "asymmetry": 0.07, "isotope": "2H", "quadrupole_coupling_size_MHz": 0.176, "highest_NQR_line_MHz": 0.135}, "H7": {"Vzz_1e21_V_per_m2": 2.57, "asymmetry": 0.08, "isotope": "2H", "quadrupole_coupling_size_MHz": 0.177, "highest_NQR_line_MHz": 0.137}, "H8": {"Vzz_1e21_V_per_m2": 2.58, "asymmetry": 0.08, "isotope": "2H", "quadrupole_coupling_size_MHz": 0.178, "highest_NQR_line_MHz": 0.137}, "H9": {"Vzz_1e21_V_per_m2": 2.61, "asymmetry": 0.03, "isotope": "2H", "quadrupole_coupling_size_MHz": 0.18, "highest_NQR_line_MHz": 0.137}, "H10": {"Vzz_1e21_V_per_m2": 2.7, "asymmetry": 0.03, "isotope": "2H", "quadrupole_coupling_size_MHz": 0.186, "highest_NQR_line_MHz": 0.141}, "H11": {"Vzz_1e21_V_per_m2": 2.55, "asymmetry": 0.04, "isotope": "2H", "quadrupole_coupling_size_MHz": 0.176, "highest_NQR_line_MHz": 0.134}, "H12": {"Vzz_1e21_V_per_m2": 2.55, "asymmetry": 0.07, "isotope": "2H", "quadrupole_coupling_size_MHz": 0.176, "highest_NQR_line_MHz": 0.135}, "H13": {"Vzz_1e21_V_per_m2": 2.77, "asymmetry": 0.03, "isotope": "2H", "quadrupole_coupling_size_MHz": 0.191, "highest_NQR_line_MHz": 0.145}, "H14": {"Vzz_1e21_V_per_m2": 2.96, "asymmetry": 0.03, "isotope": "2H", "quadrupole_coupling_size_MHz": 0.204, "highest_NQR_line_MHz": 0.155}, "H15": {"Vzz_1e21_V_per_m2": 2.07, "asymmetry": 0.05, "isotope": "2H", "quadrupole_coupling_size_MHz": 0.143, "highest_NQR_line_MHz": 0.109}, "H16": {"Vzz_1e21_V_per_m2": 2.55, "asymmetry": 0.08, "isotope": "2H", "quadrupole_coupling_size_MHz": 0.176, "highest_NQR_line_MHz": 0.136}, "H17": {"Vzz_1e21_V_per_m2": 2.55, "asymmetry": 0.09, "isotope": "2H", "quadrupole_coupling_size_MHz": 0.176, "highest_NQR_line_MHz": 0.136}, "H18": {"Vzz_1e21_V_per_m2": 2.5, "asymmetry": 0.11, "isotope": "2H", "quadrupole_coupling_size_MHz": 0.173, "highest_NQR_line_MHz": 0.134}, "H19": {"Vzz_1e21_V_per_m2": 2.87, "asymmetry": 0.08, "isotope": "2H", "quadrupole_coupling_size_MHz": 0.198, "highest_NQR_line_MHz": 0.153}, "H20": {"Vzz_1e21_V_per_m2": 2.86, "asymmetry": 0.03, "isotope": "2H", "quadrupole_coupling_size_MHz": 0.198, "highest_NQR_line_MHz": 0.15}, "H21": {"Vzz_1e21_V_per_m2": 2.52, "asymmetry": 0.1, "isotope": "2H", "quadrupole_coupling_size_MHz": 0.174, "highest_NQR_line_MHz": 0.135}, "H22": {"Vzz_1e21_V_per_m2": 2.58, "asymmetry": 0.03, "isotope": "2H", "quadrupole_coupling_size_MHz": 0.178, "highest_NQR_line_MHz": 0.135}, "Bi1": {"Vzz_1e21_V_per_m2": 6.17, "asymmetry": 0.59, "Vzz_axis": "towards a neighbouring Cl", "isotope": "209Bi", "quadrupole_coupling_size_MHz": 63.0, "highest_NQR_line_MHz": 10.2}, "Bi2": {"Vzz_1e21_V_per_m2": -4.7, "asymmetry": 0.76, "Vzz_axis": "at 35° to its shortest bond (to Cl)", "isotope": "209Bi", "quadrupole_coupling_size_MHz": 47.9, "highest_NQR_line_MHz": 7.6}, "C1": {"Vzz_1e21_V_per_m2": 4.48, "asymmetry": 0.22}, "C2": {"Vzz_1e21_V_per_m2": -1.09, "asymmetry": 0.8}, "C3": {"Vzz_1e21_V_per_m2": 3.97, "asymmetry": 0.29}, "C4": {"Vzz_1e21_V_per_m2": 4.15, "asymmetry": 0.26}, "C5": {"Vzz_1e21_V_per_m2": -0.86, "asymmetry": 0.76}, "C6": {"Vzz_1e21_V_per_m2": 4.12, "asymmetry": 0.26}, "O": {"Vzz_1e21_V_per_m2": -15.0, "asymmetry": 0.75, "isotope": "17O", "quadrupole_coupling_size_MHz": 9.26, "highest_NQR_line_MHz": 2.55}, "Cl1": {"Vzz_1e21_V_per_m2": 6.97, "asymmetry": 0.18, "isotope": "35Cl", "quadrupole_coupling_size_MHz": 13.8, "highest_NQR_line_MHz": 6.92}, "Cl2": {"Vzz_1e21_V_per_m2": 8.24, "asymmetry": 0.41, "isotope": "35Cl", "quadrupole_coupling_size_MHz": 16.3, "highest_NQR_line_MHz": 8.36}, "Cl3": {"Vzz_1e21_V_per_m2": 9.19, "asymmetry": 0.3, "isotope": "35Cl", "quadrupole_coupling_size_MHz": 18.1, "highest_NQR_line_MHz": 9.21}, "Cl4": {"Vzz_1e21_V_per_m2": 7.42, "asymmetry": 0.37, "isotope": "35Cl", "quadrupole_coupling_size_MHz": 14.7, "highest_NQR_line_MHz": 7.5}, "Cl5": {"Vzz_1e21_V_per_m2": 9.18, "asymmetry": 0.22, "isotope": "35Cl", "quadrupole_coupling_size_MHz": 18.1, "highest_NQR_line_MHz": 9.14}, "Cl6": {"Vzz_1e21_V_per_m2": 8.32, "asymmetry": 0.2, "isotope": "35Cl", "quadrupole_coupling_size_MHz": 16.4, "highest_NQR_line_MHz": 8.28}}}, "structure": {"cell": {"a": 7.422, "b": 10.697, "c": 12.002, "alpha": 93.88, "beta": 108.86, "gamma": 107.47}, "sites": [["N", "2i", 0.2436, 0.2177, 0.3812], ["N", "2i", 0.3688, 0.737, 0.8377], ["N", "2i", 0.4848, 0.2497, 0.7739], ["H", "2i", 0.0813, 0.3598, 0.7546], ["H", "2i", 0.1207, 0.2752, 0.8543], ["H", "2i", 0.125, 0.2342, 0.3998], ["H", "2i", 0.1939, 0.1903, 0.29], ["H", "2i", 0.1753, 0.1437, 0.5752], ["H", "2i", 0.1733, 0.0152, 0.3884], ["H", "2i", 0.2146, 0.7726, 0.9467], ["H", "2i", 0.2034, 0.67, 0.1292], ["H", "2i", 0.2361, 0.5452, 0.9559], ["H", "2i", 0.2429, 0.6603, 0.7807], ["H", "2i", 0.3044, 0.029, 0.5988], ["H", "2i", 0.3255, 0.5517, 0.1689], ["H", "2i", 0.3643, 0.3059, 0.4053], ["H", "2i", 0.3752, 0.8225, 0.8027], ["H", "2i", 0.353, 0.2705, 0.7679], ["H", "2i", 0.3645, 0.7924, 0.3368], ["H", "2i", 0.435, 0.1051, 0.431], ["H", "2i", 0.4816, 0.8451, 0.0108], ["H", "2i", 0.4684, 0.1594, 0.8016], ["H", "2i", 0.4976, 0.7166, 0.8422], ["H", "2i", 0.48, 0.6702, 0.3745], ["H", "2i", 0.5021, 0.6137, 0.0233], ["Bi", "1a", 0, 0, 0], ["Bi", "1g", 0, 0.5, 0.5], ["C", "2i", 0.2944, 0.107, 0.4404], ["C", "2i", 0.3093, 0.1243, 0.5698], ["C", "2i", 0.3374, 0.6445, 0.1348], ["C", "2i", 0.3561, 0.7551, 0.9584], ["C", "2i", 0.3615, 0.6326, 0.0142], ["C", "2i", 0.5, 0.2332, 0.6532], ["O", "2i", 0.1377, 0.2908, 0.779], ["Cl", "2i", 0.0642, 0.4801, 0.2906], ["Cl", "2i", 0.1358, 0.77, 0.5407], ["Cl", "2i", 0.165, 0.9848, 0.8298], ["Cl", "2i", 0.1699, 0.2718, 0.0555], ["Cl", "2i", 0.3262, 0.9862, 0.1775], ["Cl", "2i", 0.3886, 0.5238, 0.6266]], "relaxed_in": "r²SCAN+rVV10", "starting_structure": "a measured one from the Crystallography Open Database"}, "ground_state": {"method": "r²SCAN+rVV10", "program": "dft", "energy_above_hull_meV_per_atom": 52, "magnetic_order": "none"}, "notes_on_the_results": {"notes": ["By Löwdin's projections, Bi1's p orbital along the axis of Vzz holds 0.61 electrons, and the two across it 0.62 each on average; Bi2's p orbital along the axis of Vzz holds 0.63 electrons, and the two across it 0.61 each on average. These counts move charge from anions to cations, so they compare only between sites with like neighbours, and to about 0.03 electron. In our tests an imbalance of under 0.2 electron followed the gradient poorly."]}, "run_times": {"this_property": ["r²SCAN+rVV10 single point with electric field gradients (78 atoms, 60 k-points, 800 eV cutoff): 2.3 min on 16 vCPUs (Intel Xeon).", "r²SCAN+rVV10 single point (78 atoms, 60 k-points): 1.8 min on 16 vCPUs (Intel Xeon).", "Together these used 65 vCPU-minutes."]}}